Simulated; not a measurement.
{"formula": "KBr", "space_group": "Fm-3m", "property": "sound speeds, the Debye temperature, and rough estimates of the thermal conductivity", "method": {"name": "Christoffel's equation for sound, starting from the crystal as relaxed in PBE+D3", "program": "dft", "run_in": "PBE+D3", "by_quantity": ["Debye temperature, longitudinal speed of sound, transverse speed of sound: PBE+D3, from the elastic constants"], "in_general": "The elastic constants, from strained cells in the ground state's own method, give the speeds and the Debye temperature. Cahill's model gives the conductivity of a glass, and Slack's formula a rough one for the crystal, with no scattering calculated and the anharmonicity guessed from Poisson's ratio. In our test on 51 measured crystals, with r²SCAN's elastic constants, Slack's was typically off by a factor of 2.6, either way. The ground state's own program gives the stresses. Our own scripts fit the elastic constants to them, and apply the published formulas."}, "structure": {"cell": {"a": 6.565}, "sites": [["K", "4a", 0, 0, 0], ["Br", "4b", 0.5, 0.5, 0.5]], "relaxed_in": "PBE+D3", "starting_structure": "a measured one from the Crystallography Open Database"}, "values": {"longitudinal_sound_speed_of_a_polycrystal_in_km/s": 3.12, "shear_sound_speed_of_a_polycrystal_in_km/s": 1.73, "Debye_mean_of_the_sound_speeds_in_km/s": 1.84, "highest_sound_speed_in_any_direction_in_km/s": 3.78, "lowest_sound_speed_in_any_direction_in_km/s": 1.3, "acoustic_impedance_of_a_polycrystal_in_MRayl": 8.7, "Debye_temperature_from_the_elastic_constants_in_K": 166, "least_lattice_thermal_conductivity_at_300_K_by_Cahill's_model_in_W/(m_K)": 0.33, "lattice_thermal_conductivity_at_300_K_by_Slack's_formula_in_W/(m_K)": 2.2}, "notes_on_the_results": {"notes": ["Sound, from the elastic constants by the DFT code's PBE+D3: in a polycrystal 3.12 km/s lengthwise and 1.73 in shear, from a bulk modulus of 16.0 GPa, a shear modulus of 8.4 GPa and a density of 2.79 g/cm³. Its acoustic impedance is 8.7 MRayl.", "The three waves' speeds in km/s are 3.78, 1.30 and 1.30 along a. Over all directions they range from 1.30 to 3.78.", "Debye temperature: 166 K, from a mean speed of 1.84 km/s, which is over the single crystal's directions and weights the slowest waves most.", "Cahill's model gives 0.33 W/(m K) at 300 K for the conductivity that its lattice would have as a glass, which is roughly the least that it could have.", "Slack's formula gives 2.2 W/(m K) at 300 K, for 2 atoms in the primitive cell and a Grüneisen parameter of 1.64, which is only guessed from Poisson's ratio, 0.28. No scattering of phonons was calculated."]}, "run_times": {"this_calculation": ["PBE+D3 relaxation in a fixed cell for the elastic constants, 2 runs (2 atoms, 7×7×7 k-mesh, 1 step): 2 s each on 4 vCPUs (Intel Xeon)."]}}